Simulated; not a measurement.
{"formula": "LiB3O5", "space_group": "Pna2_1", "property": "relaxed structure and ground state", "method": {"name": "PBE+D3", "program": "dft", "in_general": "The crystal is relaxed with density functional theory in a plane-wave PAW code, using PBE+D3, with spin. That is PBE, a GGA functional, with the D3(BJ) correction for dispersion forces. DFT starts from a learned potential's guess (PET-MAD or PET-OMat) where that lies near the starting structure, and from the starting structure too where the guess goes far. A few collinear magnetic orders are tried wherever a moment survives, and the relaxation keeps the starting symmetry unless such an order lowers it. All this is at 0 K, for perfectly ordered crystals, without zero-point energy, spin–orbit coupling or a Hubbard U."}, "values": {"volume_Å3_per_atom": 8.96, "density_g_per_cm3": 2.46, "formation_energy_eV_per_atom": -2.443, "band_gap_eV": 6.46, "least_direct_gap_eV": 6.48, "magnetic_order": "none"}, "structure": {"cell": {"a": 8.388, "b": 7.36, "c": 5.227}, "sites": [["Li", "4a", 0.0829, 0.0683, 0], ["B", "4a", 0.0091, 0.6647, 0.1355], ["B", "4a", 0.1575, 0.7482, 0.7586], ["B", "4a", 0.195, 0.4418, 0.94], ["O", "4a", 0.0585, 0.7991, 0.9618], ["O", "4a", 0.0848, 0.5025, 0.1398], ["O", "4a", 0.1166, 0.293, 0.7926], ["O", "4a", 0.1596, 0.8734, 0.5638], ["O", "4a", 0.2414, 0.5896, 0.7589]], "relaxed_in": "PBE+D3", "starting_structure": "a measured one from the Crystallography Open Database", "before_relaxation": {"space_group": "Pna2_1", "cell": {"a": 8.444, "b": 7.378, "c": 5.142}, "sites": [["Li", "4a", 0.0872, 0.0667, 0], ["B", "4a", 0.0097, 0.6643, 0.1448], ["B", "4a", 0.1571, 0.7485, 0.7651], ["B", "4a", 0.1943, 0.4432, 0.9481], ["O", "4a", 0.0581, 0.7978, 0.9694], ["O", "4a", 0.0865, 0.5044, 0.152], ["O", "4a", 0.1161, 0.2954, 0.8008], ["O", "4a", 0.1613, 0.8748, 0.5707], ["O", "4a", 0.2388, 0.5903, 0.7646]]}}, "measured": ["Measured at 293 K: a = 8.444 Å, b = 7.378 Å and c = 5.142 Å (Acta Crystallographica B, 1997; COD 2101954). The relaxed volume is 0.7% larger. In the measured cell, the relaxed fractional coordinates put every atom within 0.06 Å of its measured place."], "notes_on_the_results": {"notes": ["Relaxed LiB₃O₅: space group Pna2_1, 36 atoms in the primitive cell, 8.96 Å³ per atom, 2.46 g/cm³", "Neighbours: Li has 4 O (2 at 2.00, 1 at 2.01 and 1 at 2.11 Å) [LiO₄, with angles of 93 to 141°; 1 more O at 2.77 Å]. B1 and B2 have 3 O at 1.35 to 1.41 Å. B3 has 4 O (1 at 1.46, 1 at 1.47 and 2 at 1.49 Å). O1, O3, O4 and O5 have 2 B at 1.36 to 1.49 Å (118 to 125° apart) and 1 Li at 2.00 to 2.11 Å. O2 has 2 B at 1.35 and 1.46 Å (124° apart). The shortest Li–Li distance is 3.13 Å.", "Formation energy: −2.443 eV per atom, from bcc Li (space group Im-3m), α-rhombohedral B (space group R-3m) and O₂ molecules.", "Magnetism: no moments survive from a start with parallel spins.", "Band gap (PBE+D3): 6.46 eV, indirect, from Γ to a point near k = (0, 0, 0.45). The least direct gap is 6.48 eV, at Γ. Here k is in the reciprocal axes of the conventional cell."]}, "run_times": {"this_calculation": ["The learned potential PET-MAD, first guess at the structure, which DFT may not use (36 atoms): 16 s on 4 vCPUs (Intel Xeon).", "PBE+D3 single point, 2 runs (36 atoms): 18 s (120 k-points) and 31 s (45 k-points, spin-polarised) on 4 vCPUs (AMD EPYC).", "PBE+D3 relaxation (36 atoms, 45 k-points, 7 steps): 24 s on 16 vCPUs (AMD EPYC).", "PBE+D3 single point with band energies (36 atoms, 45 k-points, bands at 65 k-points): 19 s on 16 vCPUs (Intel Xeon).", "PBE+D3 single point with band energies, 2 runs (36 atoms, 45 k-points): 13 s (bands at 8 k-points) and 40 s (bands at 22 k-points) on 4 vCPUs.", "s-dftd3, D3 dispersion energies at several volumes (36 atoms): 1 s on 4 vCPUs (AMD EPYC).", "Together these used 19 vCPU-minutes."]}}